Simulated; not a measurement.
{"material": "amorphous Sb₃₄Te₆₆", "family": "infrared chalcogenide glasses", "design": {"base": "Te", "second": "Sb", "second_percent": 34, "third": null, "third_percent": 0, "fourth": null, "fourth_percent": 0}, "nominal_atomic_percent": {"Sb": 34.0, "Te": 66.0}, "method": "One cell of this glass, which learned potentials quenched from the melt and DFT then relaxed. One cell's values scatter about the glass's. The melts were cooled under a load, which was chosen to bring six trial glasses near their measured densities. So fast a quench leaves more disorder than a real glass has, and the composition may really crystallise or unmix. VASP then calculated the cells in r²SCAN+rVV10 at one k-point, without spin. A cell counts as relaxed if no force is over 0.15 eV/Å. A learned potential proposes how the ions follow a strain or a field, and directions in which it slides are pinned. That can leave one cell's modulus a fifth too high. The moduli are Voigt's averages, an upper bound. Neighbours are counted within 0.4 Å of the sum of their covalent radii but not across four-membered rings, and their means are over the atoms. The mean bond length averages each kind of bond's median. The formation energy is from the elements' crystals and molecules, whose runs had their own cutoff and k-meshes, with no correction. The electrons' responses are plain r²SCAN's. The spectrum is of independent electrons on a finer mesh, with the empty bands raised by HSE06's shift. Tauc's line is fitted where α is 100,000 to 400,000 per cm. The index is at 1550 nm, from that spectrum alone. The index leaves out the defects' absorption, below the Tauc gap or under 0.25 eV in r²SCAN. A nearly gapless cell's index can be a fifth from the others'.", "check_against_measurements": {"summary": "Against measurements on chalcogenide films and glasses, this method's mean error, and its root-mean-square error in a change, were: density 3% low and 4% (32 cases, and 1 with no value); Young's modulus 14% low and 20% (32 cases); index 7% high and 11% (18 cases); dielectric constant κ 4% high and 24% (8 cases, and 2 with no value); Tauc gap 22% low and 29% (27 cases). Over amorphous materials of all sorts, they were 1% high and 2% for 50 bond lengths, and 1% high and 13% for 53 coordination numbers. Between like materials the Tauc gap did no better than predicting no change. There were too few cases to judge dielectric constant κ. No formation energy or thermal conductivity was compared.", "properties": {"density": {"bar": "met", "least_change_taken_as_resolved": "10%"}, "Young's modulus": {"bar": "missed, with an error in a change of 20%, against a bar of 13% and 44% for predicting no change", "least_change_taken_as_resolved": "22%"}, "refractive index": {"bar": "missed, with an error in a change of 11%, against a bar of 3.5% and 22% for predicting no change", "least_change_taken_as_resolved": "13%"}, "mean bond length": {"bar": "missed, with an error in a change of 2.7% among films, against a bar of 2% and 22% for predicting no change", "least_change_taken_as_resolved": "4%"}, "mean coordination number": {"bar": "missed, with an error in a change of 13% (15% among films), against a bar of 10% and 69% for predicting no change", "least_change_taken_as_resolved": "17%"}}, "failed": {"Tauc gap, between like materials": "an error in a change of 29%, against a bar of 9% and 24% for predicting no change"}}, "atoms_in_the_cell": {"Sb": 34, "Te": 66}, "density_g_per_cm3": 5.897, "youngs_modulus_gpa": 19.858, "mean_coordination": 2.56, "mean_bond_length_angstrom": 2.902, "formation_energy_ev_per_atom": 0.012, "refractive_index": 5.336, "tauc_gap_ev": 0.62, "bulk_modulus_gpa": 18.573, "shear_modulus_gpa": 7.512, "hse06_gap_between_levels_at_gamma_ev": 0.773, "failures": ["It gave no response to a field. The electrons didn't reach self-consistency."], "structure_from_the_learned_potential": {"cubic_cell_side_angstrom": 15.023, "positions_angstrom": {"Sb": [[7.871, 1.279, 4.874], [13.438, 0.189, 5.852], [1.655, 4.059, 12.51], [14.993, 10.827, 10.445], [8.657, 11.987, 1.898], [7.525, 9.849, 13.45], [8.389, 0.882, 9.623], [15.017, 11.087, 5.4], [5.041, 4.969, 14.592], [3.416, 14.693, 1.122], [4.339, 14.171, 5.884], [8.822, 3.605, 13.203], [1.082, 3.359, 5.094], [8.379, 4.97, 8.971], [14.576, 11.592, 1.521], [4.408, 7.69, 2.9], [1.32, 7.032, 0.231], [2.976, 11.422, 13.642], [13.718, 2.145, 13.103], [9.782, 1.133, 2.611], [3.416, 6.251, 7.351], [0.001, 2.654, 8.982], [11.915, 7.028, 5.045], [9.447, 14.167, 13.282], [11.947, 4.853, 0.771], [12.301, 7.171, 9.225], [11.481, 10.394, 7.868], [8.093, 8.45, 4.69], [5.889, 8.187, 10.034], [4.307, 9.72, 6.918], [8.299, 6.148, 1.484], [2.431, 14.813, 11.676], [5.185, 2.957, 11.025], [8.164, 12.753, 6.935]], "Te": [[11.117, 1.853, 14.267], [14.339, 6.472, 3.663], [0.704, 9.426, 12.887], [4.771, 9.353, 12.697], [5.419, 13.228, 14.029], [0.608, 13.409, 3.827], [12.067, 4.664, 6.649], [9.331, 11.954, 9.607], [13.871, 12.784, 12.161], [6.758, 13.701, 4.356], [6.173, 7.628, 0.225], [6.62, 5.307, 12.031], [7.431, 3.366, 0.812], [5.663, 14.132, 8.492], [13.795, 12.561, 7.48], [12.306, 9.604, 10.733], [14.141, 1.177, 1.794], [10.105, 3.054, 10.331], [13.707, 8.428, 7.076], [9.294, 4.266, 6.342], [3.65, 0.937, 9.268], [9.864, 7.972, 7.916], [6.229, 10.73, 8.918], [2.73, 12.092, 7.024], [2.125, 1.704, 2.598], [10.247, 6.22, 13.99], [2.906, 5.336, 1.904], [2.979, 12.139, 10.888], [13.199, 4.115, 11.002], [6.596, 5.972, 3.947], [1.057, 0.954, 6.607], [3.882, 3.327, 5.949], [8.605, 8.454, 11.272], [6.229, 6.92, 7.386], [10.79, 14.175, 10.481], [3.221, 12.62, 3.099], [13.122, 7.377, 1.369], [6.565, 2.931, 8.328], [14.72, 6.334, 11.579], [7.299, 12.448, 11.995], [9.74, 0.116, 6.706], [14.952, 14.833, 10.373], [0.207, 5.072, 7.278], [2.775, 8.513, 9.088], [2.168, 9.465, 1.433], [12.585, 13.788, 1.016], [15.009, 3.914, 14.886], [12.89, 10.44, 3.522], [7.328, 1.039, 12.369], [2.519, 7.877, 5.128], [4.789, 2.564, 3.424], [13.286, 10.309, 14.15], [13.03, 2.534, 3.997], [9.471, 8.872, 2.275], [1.149, 13.967, 14.615], [5.867, 11.355, 1.191], [12.522, 1.595, 8.125], [9.893, 11.135, 5.429], [10.436, 4.89, 3.205], [3.084, 6.474, 12.936], [7.954, 14.72, 0.95], [10.275, 11.434, 14.619], [5.944, 10.2, 4.136], [2.992, 4.271, 9.729], [3.731, 2.328, 13.637], [11.114, 13.676, 3.411]]}}, "structure_relaxed_by_dft": {"cubic_cell_side_angstrom": 15.237, "positions_angstrom": {"Sb": [[7.764, 1.637, 4.711], [13.513, 0.16, 5.862], [1.563, 4.313, 12.638], [15.183, 11.183, 10.567], [8.67, 12.623, 1.946], [7.737, 9.798, 13.767], [8.589, 1.108, 9.825], [15.082, 11.225, 5.629], [4.904, 5.257, 14.929], [3.808, 14.461, 1.395], [4.24, 14.47, 6.198], [8.683, 3.667, 13.56], [1.222, 3.058, 4.823], [8.409, 5.11, 9.243], [14.757, 11.374, 1.488], [4.269, 7.982, 3.088], [1.034, 7.324, 0.4], [3.258, 11.28, 13.576], [14.053, 1.873, 13.908], [9.419, 1.663, 2.193], [3.335, 6.267, 7.438], [0.13, 2.6, 8.918], [12.309, 7.31, 5.573], [9.481, 14.28, 13.385], [12.132, 4.691, 0.916], [12.515, 7.415, 9.556], [11.444, 10.734, 8.123], [8.339, 9.227, 5.146], [6.809, 8.492, 10.008], [4.273, 9.879, 6.907], [8.478, 6.127, 1.984], [2.811, 14.843, 11.933], [5.081, 2.982, 11.152], [8.274, 13.322, 6.677]], "Te": [[11.331, 2.008, 14.633], [14.472, 6.184, 4.113], [0.585, 9.366, 12.702], [5.322, 9.208, 12.351], [5.525, 13.156, 13.991], [0.401, 13.326, 3.722], [12.173, 4.896, 7.075], [9.416, 12.445, 9.486], [14.304, 13.049, 12.507], [6.591, 14.285, 4.334], [6.262, 7.656, 0.507], [6.5, 5.303, 12.412], [7.195, 3.337, 0.832], [5.833, 14.43, 8.675], [13.863, 13.008, 7.498], [12.397, 10.022, 10.832], [14.764, 0.549, 1.324], [10.174, 3.379, 10.646], [14.109, 8.551, 7.463], [9.439, 4.591, 6.662], [3.631, 0.811, 9.399], [9.991, 8.3, 7.95], [6.865, 10.889, 8.56], [2.641, 12.218, 7.219], [2.553, 1.672, 2.196], [10.064, 6.256, 14.771], [2.651, 5.665, 2.07], [3.027, 12.089, 10.881], [13.727, 3.858, 11.0], [6.198, 6.11, 4.369], [1.018, 0.694, 6.335], [3.981, 3.0, 5.96], [9.138, 8.538, 11.662], [6.133, 6.975, 7.023], [11.01, 14.467, 10.875], [3.144, 12.849, 3.641], [13.482, 7.298, 1.768], [6.661, 3.009, 8.517], [14.689, 6.45, 11.436], [7.531, 12.389, 12.155], [9.824, 0.444, 6.382], [0.168, 15.11, 10.936], [0.271, 4.779, 7.061], [3.186, 8.518, 9.24], [2.059, 9.764, 1.486], [12.581, 13.719, 0.851], [15.16, 4.164, 15.088], [13.081, 10.452, 3.682], [7.324, 1.048, 12.427], [2.389, 8.266, 5.322], [4.905, 2.862, 3.32], [13.575, 9.971, 14.256], [13.724, 2.364, 3.172], [9.691, 8.684, 2.741], [1.687, 13.564, 14.86], [5.986, 11.517, 1.23], [12.779, 1.562, 8.215], [10.023, 11.562, 5.269], [10.624, 4.431, 3.324], [3.036, 6.676, 13.241], [7.721, 14.977, 0.754], [10.373, 11.709, 15.024], [5.942, 10.519, 4.093], [2.951, 4.424, 9.84], [3.475, 2.365, 13.623], [11.175, 14.449, 3.117]]}}, "run_times": ["melt and quench on a learned NEP in LAMMPS, and an anneal on PET-MAD-S 1.6, 6 runs (100 atoms): 975 to 1,348 s each on 4 vCPUs (AMD EPYC).", "r²SCAN+rVV10 relaxation in VASP, 6 runs (100 atoms): 691 to 2,427 s each on 16 vCPUs (AMD EPYC, Intel Xeon).", "r²SCAN response to a field in VASP, with no result, 3 runs: 6,711 to 9,526 s each on 16 vCPUs (AMD EPYC, Intel Xeon).", "r²SCAN+rVV10 elastic constants in VASP, 6 runs (100 atoms): 945 to 2,268 s each on 16 vCPUs (AMD EPYC, Intel Xeon).", "HSE06 levels in VASP, 4 runs (100 atoms): 218 to 296 s each on 16 vCPUs (AMD EPYC).", "r²SCAN optical spectrum in VASP, 4 runs (100 atoms): 473 to 1,050 s each on 16 vCPUs (AMD EPYC, Intel Xeon).", "r²SCAN response to a field in VASP (100 atoms): 4,289 s on 16 vCPUs (Intel Xeon)."]}